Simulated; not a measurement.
{"formula": "Ca2Zn3Al", "space_group": "Cm", "property": "electric field gradients and quadrupole couplings", "method": {"name": "r²SCAN", "program": "our DFT code", "known_error": "In our tests on 74 crystals, 83 quadrupole couplings of various elements lay typically 10% from the measured ones, and within 25% four times in five, though small ones can be far off."}, "notes": ["The gradients are for atoms at rest. Vzz is the tensor's principal value of largest size. A coupling is the size of eQVzz/h, for the isotope's tabulated quadrupole moment Q (Stone, IAEA, INDC(NDS)-0833, 2021). A site's number counts its element's sites in the structure's order."], "caution": "Some of these results are doubtful; see the notes after them.", "values": {"sites": {"Ca1": {"Vzz_1e21_V_per_m2": 1.09, "asymmetry": 0.17, "isotope": "43Ca", "quadrupole_coupling_size_MHz": 1.08, "highest_NQR_line_MHz": 0.231}, "Ca2": {"Vzz_1e21_V_per_m2": 1.04, "asymmetry": 0.74, "isotope": "43Ca", "quadrupole_coupling_size_MHz": 1.03, "highest_NQR_line_MHz": 0.208}, "Zn1": {"Vzz_1e21_V_per_m2": 5.4, "asymmetry": 0.52, "isotope": "67Zn", "quadrupole_coupling_size_MHz": 15.9, "highest_NQR_line_MHz": 4.56}, "Zn2": {"Vzz_1e21_V_per_m2": 4.07, "asymmetry": 0.33, "isotope": "67Zn", "quadrupole_coupling_size_MHz": 12.0, "highest_NQR_line_MHz": 3.53}, "Zn3": {"Vzz_1e21_V_per_m2": 0.95, "asymmetry": 0.59, "isotope": "67Zn", "quadrupole_coupling_size_MHz": 2.79, "highest_NQR_line_MHz": 0.789}, "Al": {"Vzz_1e21_V_per_m2": 1.22, "asymmetry": 0.23, "Vzz_axis": "at 81° to its shortest bond (to Zn)", "isotope": "27Al", "quadrupole_coupling_size_MHz": 4.33, "highest_NQR_line_MHz": 1.28}}}, "structure": {"cell": {"a": 10.506, "b": 4.49, "c": 7.328, "beta": 132.79}, "sites": [["Ca", "2a", 0, 0, 0], ["Ca", "2a", 0.0974, 0, 0.6027], ["Zn", "2a", 0.3856, 0, 0.5855], ["Zn", "2a", 0.3851, 0, 0.1954], ["Zn", "2a", 0.7118, 0, 0.027], ["Al", "2a", 0.7139, 0, 0.403]], "relaxed_in": "r²SCAN", "starting_structure": "a calculated one from the Alexandria database"}, "ground_state": {"method": "r²SCAN", "program": "our DFT code", "energy_above_hull_meV_per_atom": 0, "magnetic_order": "none"}, "repeats": [{"of": "a calculation of field gradients", "report": ["Electric field gradients at Al, by VASP in r²SCAN, for the crystal at rest. Vzz is the tensor's principal value of largest size, in 10²¹ V/m², and η its asymmetry. C_Q is the size of eQVzz/h, for ²⁷Al, which has spin 5/2 and Q = +146.6 mb. Every atom is held where it was in our DFT code's calculation of the field gradients.", "Al: Vzz = +1.27 at 81° to its shortest bond (to Zn) and η = 0.22, so ²⁷Al has C_Q = 4.50 MHz and its highest NQR line at 1.34 MHz.", "Vzz at other sites: Ca1 +1.07, Ca2 +1.01, Zn1 +5.09, Zn2 +3.86, Zn3 +0.90.", "In our tests in r²SCAN, gradients of over 10²¹ V/m² differed between the two codes by 2.5% in the median, and by 14% or more at one site in ten.", "The number of sites follows from the structure, which the repeat holds, so it isn't checked."]}], "notes_on_the_results": {"notes": ["By Löwdin's projections, Al's p orbital along the axis of Vzz holds 1.07 electrons, and the two across it 1.09 each on average. These counts move charge from anions to cations, so they compare only between sites with like neighbours, and to about 0.03 electron. In our tests an imbalance of under 0.2 electron followed the gradient poorly.", "At Ca1, Ca2, Zn1, Zn2 and Zn3, a coarser mesh of k-points may change the gradient by up to a quarter, or by 0.04 × 10²¹ V/m² where it is small."]}, "run_times": {"this_property": ["Our DFT code, r²SCAN single point with electric field gradients, 2 runs (6 atoms): 16 s (1,440 k-points) and 33 s (3,240 k-points) on 16 vCPUs (AMD EPYC).", "Our DFT code, r²SCAN single point (6 atoms, 768 k-points): 42 s on 4 vCPUs (AMD EPYC).", "Together these used 16 vCPU-minutes."]}}